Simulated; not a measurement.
{"formula": "K2Mn3F8", "space_group": "C2/m", "property": "a calculation that gave no result", "of": {"calculation": "magnetocrystalline anisotropy", "settings": {"functional": "r2SCAN", "self-consistent": false}}, "method": {"name": "magnetocrystalline anisotropy, for the crystal as relaxed in r²SCAN+U (U = 1.7 eV on Mn)", "program": "dft"}, "notes": ["The remaining notes are on the crystal's structure and ground state.", "In our tests on five chlorides and bromides, the gap in r²SCAN with a U was up to 1.5 eV too narrow. We have tested no fluoride, whose gap may be several eV too narrow.", "r²SCAN+U can choose the wrong magnetic order, or give one to a crystal that really has none."], "caution": "The crystal's structure or ground state is in some doubt; see the notes after the results.", "structure": {"cell": {"a": 12.371, "b": 6.632, "c": 5.585, "beta": 110.02}, "sites": [["K", "4i", 0.2777, 0, 0.8362], ["Mn", "2a", 0, 0, 0], ["Mn", "4h", 0, 0.2597, 0.5], ["F", "4i", 0.0921, 0, 0.4069], ["F", "4i", 0.3966, 0, 0.5348], ["F", "8j", 0.0976, 0.2159, 0.8861]], "relaxed_in": "r²SCAN+U (U = 1.7 eV on Mn)", "starting_structure": "a calculated one from the Alexandria database"}, "ground_state": {"method": "r²SCAN+U", "program": "dft", "energy_above_hull_meV_per_atom": 49, "magnetic_order": "ferromagnetic", "kind_of_order_is_decided_in_this_method": false}, "notes_on_the_results": {"notes": ["The anisotropy is not settled, since the spins' response to spin–orbit coupling comes out unstable. An unstable response may be the method's fault, or the calculated collinear order may be no minimum.", "The remaining notes are on the crystal's structure and ground state.", "The magnetic order is undecided, since the lowest states are too close to rank with confidence.", "The gap depends on the order: in r²SCAN+U and on the same k-points, another state, with opposed spins and no net moment, has a gap that is 0.23 eV wider."]}, "run_times": {"this_calculation": ["r²SCAN single point with force-theorem magnetic anisotropy, stopped by an error, 3 runs (13 atoms, 48 k-points, spin-polarised): 13 to 39 s each on 16 vCPUs, summing to 65 s."]}}